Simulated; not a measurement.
{"formula": "CsRb2Ag3Sb2", "space_group": "R-3m", "property": "electric field gradients and quadrupole couplings", "method": {"name": "r²SCAN+rVV10", "program": "dft", "known_error": "In our tests on 74 crystals, 83 quadrupole couplings of various elements lay typically 10% from the measured ones, and within 25% four times in five, though small ones can be far off."}, "notes": ["The gradients are for atoms at rest. Vzz is the tensor's principal value of largest size. A coupling is the size of eQVzz/h, for the isotope's tabulated quadrupole moment Q (Stone, IAEA, INDC(NDS)-0833, 2021).", "Spin–orbit coupling is left out, which can move the gradients at and beside Sb. In our tests it moved some heavy elements' by next to nothing, and Bi's in Bi₂Se₃ by over half.", "The remaining notes are on the crystal's structure and ground state.", "The gap in r²SCAN+rVV10 is typically 20 to 30% too narrow, by our tests."], "structure": {"cell": {"a": 6.372, "c": 22.941}, "sites": [["Cs", "3a", 0, 0, 0], ["Rb", "6c", 0, 0, 0.4139], ["Ag", "9d", 0.5, 0, 0.5], ["Sb", "6c", 0, 0, 0.2531]], "relaxed_in": "r²SCAN+rVV10", "starting_structure": "a calculated one from the Open Quantum Materials Database"}, "values": {"sites": {"Cs": {"Vzz_1e21_V_per_m2": -2.11, "asymmetry": 0.0, "isotope": "133Cs", "quadrupole_coupling_size_MHz": 0.175, "highest_NQR_line_MHz": 0.037}, "Rb": {"Vzz_1e21_V_per_m2": 3.35, "asymmetry": 0.0, "isotope": "87Rb", "quadrupole_coupling_size_MHz": 10.8, "highest_NQR_line_MHz": 5.41}, "Ag": {"Vzz_1e21_V_per_m2": -18.1, "asymmetry": 0.13}, "Sb": {"Vzz_1e21_V_per_m2": 5.87, "asymmetry": 0.0, "Vzz_axis": "along c", "isotope": "121Sb", "quadrupole_coupling_size_MHz": 77.1, "highest_NQR_line_MHz": 23.1}}}, "ground_state": {"method": "r²SCAN+rVV10", "program": "dft", "energy_above_hull_meV_per_atom": 0, "magnetic_order": "none"}, "notes_on_the_results": {"notes": ["By Löwdin's projections, Sb's p orbital along the axis of Vzz holds 1.37 electrons, and the two across it 1.44 each on average. These counts move charge from anions to cations, so they compare only between sites with like neighbours, and to about 0.03 electron. In our tests an imbalance of under 0.2 electron followed the gradient poorly."]}, "run_times": {"this_property": ["r²SCAN+rVV10 single point with electric field gradients (8 atoms, 196 k-points): 35 s on 4 vCPUs (Intel Xeon).", "r²SCAN+rVV10 single point (8 atoms, 196 k-points): 43 s on 4 vCPUs (Intel Xeon).", "Together these used 5.2 vCPU-minutes."]}}